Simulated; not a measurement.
{"formula": "Ag2HgGeO4", "space_group": "Fmm2", "property": "surface energy and work function", "of": {"face": "(1 1 1)", "terminations": ["half a plane of Hg, with O at 1.04 Å beneath it as cut", "half a plane of Hg, with O at 0.63 Å beneath it as cut"]}, "method": {"name": "r²SCAN on a slab", "program": "dft", "known_error": "In our r²SCAN tests, work functions were 0.2 eV too low on average and up to 0.7 (37 faces of 16 crystals), and five elements' mean surface energies within 21% of measurement; compounds' are untested."}, "notes": ["The surface stress is rough: in our test on one face of a metal, it went from 0.8 to 1.9 N/m with the mesh and the thickness.", "The cut leaves half of one plane on each side, and a face that ends in a whole plane can have very different values.", "The cut breaks 7.2 Ag–O (2.32 to 2.39 Å) and 7.2 Hg–O (2.15 to 2.38 Å) bonds per nm², for the two new faces together.", "The slab's two sides differ, so its energy and stress are their means, and any pair of numbers is in the order of the terminations.", "The slab is bare and stoichiometric. A learned potential (PET-OMat) chose its cut and starting positions, from which r²SCAN relaxed it, with its middle held. A reconstruction may have been missed, and no other thickness was tried.", "The values leave out spin–orbit coupling.", "The remaining notes are on the crystal's structure and ground state.", "r²SCAN puts Cu's and Ag's filled d levels too high, so such a compound's gap is typically 0.8 to 1.5 eV too narrow, and can close."], "caution": "Some of these results are doubtful; see the notes after them.", "values": {"mean_surface_energy_J_per_m2": 0.5, "work_function_eV": null, "mean_tensile_surface_stress_averaged_over_directions_N_per_m": -1.2, "outer_atoms_move_out_from_slab_middle_A": [{"Hg": -0.96}, {"Hg": -0.56}]}, "structure": {"cell": {"a": 6.661, "b": 6.844, "c": 10.677}, "sites": [["Ag", "8b", 0.25, 0.25, 0], ["Hg", "4a", 0, 0, 0.2181], ["Ge", "4a", 0, 0, 0.7631], ["O", "8c", 0, 0.201, 0.658], ["O", "8d", 0.2179, 0, 0.8548]], "relaxed_in": "r²SCAN", "starting_structure": "a calculated one from the Alexandria database", "slab": {"atoms": 48, "thickness_A": 13.1, "surface_cell": {"a": 6.34, "b": 9.2, "gamma": 73.3}}}, "ground_state": {"method": "r²SCAN", "program": "dft", "energy_above_hull_meV_per_atom": 72, "magnetic_order": "none"}, "notes_on_the_results": {"notes": ["The crystal has next to no gap, but the slab has one of 0.25 eV, and its Fermi level is taken at the middle of that. So its levels are unreliable, and aren't given as values.", "Relaxing moves Hg atoms by up to 1.3 Å, so the values are of a face that has rearranged, and may no longer end as it was cut.", "Relaxed in a learned potential, the crystal itself gains a little by distorting, which may have lowered this surface energy by up to 0.03 J/m²."]}, "run_times": {"this_property": ["The learned potential PET-OMat, first guess at the structure, which DFT may not use (8 atoms): 8 s on 4 vCPUs (Intel Xeon).", "The learned potential PET-OMat, screening and relaxations of candidate slabs, 4 runs (at most 112 atoms): from 97 s (1 face) to 16 min (13 faces) on 16 vCPUs, summing to 24 min.", "r²SCAN relaxation in a fixed cell, 2 runs (24 atoms, cell with vacuum): 72 s (64 k-points, 6 steps) and 78 s (36 k-points, 7 steps) on 16 vCPUs (Intel Xeon).", "r²SCAN single point, 3 runs: from 43 s (8 atoms, 1,872 k-points) to 94 s (24 atoms, 81 k-points, cell with vacuum) on 16 vCPUs, summing to 3.1 min.", "r²SCAN single point, 3 runs: from 16 s (8 atoms, 1,539 k-points) to 1.9 min (48 atoms, 54 k-points, cell with vacuum) on 16 vCPUs (AMD EPYC), summing to 3.4 min.", "r²SCAN single point with band energies, 2 runs (cell with vacuum): 61 s (24 atoms, 81 k-points, bands at 20 k-points) and 3.0 min (48 atoms, 54 k-points, bands at 17 k-points) on 16 vCPUs (Intel Xeon).", "r²SCAN relaxation in a fixed cell (48 atoms, 24 k-points, cell with vacuum, 8 steps): 1.8 min on 16 vCPUs (AMD EPYC).", "Together these used 10 vCPU-hours.", "These runs were for 3 cuts of its faces together."]}}